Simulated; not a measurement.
{"formula": "Cs3RbMn2Br8", "space_group": "P-3m1", "property": "relaxed structure and formation energy", "method": {"name": "r²SCAN+U+rVV10 (U = 1.7 eV on Mn)", "program": "dft", "known_error": "On oxides and halides with a U in our tests, it missed measured formation enthalpies by 0.03 eV per atom and volumes by 2% on average. Its competing phases and elements may have used any of our builds. Put on one zero, their energies agreed within 0.13 meV per atom in nine of ten, but about one magnetic run in fifty ended in another state."}, "notes": ["A learned potential took the relaxation's first steps, and DFT finished it. No distortion of lower symmetry was looked for, except any that an order of spins or orbitals brings, so the crystal may be unstable against one.", "The hull is built from a list of measured and predicted phases of these elements, in the same method. Most of those were relaxed by a learned potential and then loosely by DFT, which in a few left the potential's cell as it was.", "The energies of the metals with a U, and of O₂, F₂ and Cl₂, each have a shift that is fitted to measured formation enthalpies.", "A label such as Cs1 counts that element's sites, in the structure's order.", "The formation energy is relative to bcc Cs, bcc Rb, Mn's fitted energy and solid Br₂.", "Our list of phases has no other structure of this formula, so none was compared.", "In our tests on five chlorides and bromides, the gap in r²SCAN with a U was up to 1.5 eV too narrow.", "r²SCAN+U+rVV10 can choose the wrong magnetic order, or give one to a crystal that really has none."], "caution": "Some of these results are doubtful; see the notes after them.", "values": {"formation_energy_eV_per_atom": -1.667, "energy_above_hull_meV_per_atom": 84, "band_gap_eV": 4.15, "gap_is_direct": true, "least_direct_gap_eV": 4.15, "density_g_per_cm3": 3.63, "volume_Å3_per_atom": 40.32, "magnetic_order": "antiferromagnetic", "kind_of_order_is_decided_in_this_method": false, "net_moment_μB_per_formula_unit": 0.0, "dimensions_of_bonding": 3, "is_polar": false, "nearest_neighbours_Å": {"Mn–Br": 2.44, "Rb–Br": 3.18, "Cs–Br": 3.42}, "neighbours": {"Cs1": "6 Br at 3.81 Å", "Cs2": "10 Br (1 at 3.42, 3 at 3.96 and 6 at 4.11 Å)", "Rb": "6 Br at 3.18 Å [RbBr₆ octahedron, angles 80 to 100°]", "Mn": "4 Br (1 at 2.44 and 3 at 2.51 Å) [MnBr₄ tetrahedron, angles 101 to 117°]", "Br1": "1 Mn at 2.44 Å and 1 Cs at 3.42 Å", "Br2": "1 Mn at 2.51 Å, 1 Rb at 3.18 Å and 4 Cs (1 at 3.81, 1 at 3.96 and 2 at 4.11 Å)"}, "lowest_mixture_of_other_formulas": [{"formula": "CsMnBr3", "space_group": "P6_3/mmc", "share_of_atoms": 0.714, "formation_energy_eV_per_atom": -1.643, "structure_is_from": "the Materials Project"}, {"formula": "CsBr", "space_group": "Pm-3m", "share_of_atoms": 0.143, "formation_energy_eV_per_atom": -2.06, "structure_is_from": "the Materials Project"}, {"formula": "RbBr", "space_group": "Pm-3m", "share_of_atoms": 0.143, "formation_energy_eV_per_atom": -1.985, "structure_is_from": "the Materials Project"}], "energy_above_that_mixture_meV_per_atom": 84}, "structure": {"cell": {"a": 7.974, "c": 10.251}, "sites": [["Cs", "1a", 0, 0, 0], ["Cs", "2d", "1/3", "2/3", 0.3901], ["Rb", "1b", 0, 0, 0.5], ["Mn", "2d", "1/3", "2/3", 0.8178], ["Br", "2d", "1/3", "2/3", 0.056], ["Br", "6i", 0.1708, 0.8292, 0.7079]], "relaxed_in": "r²SCAN+U+rVV10 (U = 1.7 eV on Mn)", "before_relaxation": {"source": "a calculated one from the Alexandria database", "space_group": "P-3m1", "cell": {"a": 8.354, "c": 10.34}, "sites": [["Cs", "1a", 0, 0, 0], ["Cs", "2d", "1/3", "2/3", 0.3766], ["Rb", "1b", 0, 0, 0.5], ["Mn", "2d", "1/3", "2/3", 0.8034], ["Br", "2d", "1/3", "2/3", 0.0389], ["Br", "6i", 0.1754, 0.8246, 0.702]]}}, "notes_on_the_results": {"notes": ["The lowest orders that were compared lie within 1 meV per magnetic atom of each other, so in this method the crystal would order only below about 10 K, if at all, unless other pairs of spins couple more strongly.", "The RbBr in the mixture lies 3 meV per atom below its usual form, which is in space group Fm-3m (COD 9009737).", "The magnetic order is undecided, since the lowest states are too close to rank with confidence.", "The gap depends on the order: in r²SCAN+U+rVV10 and on the same k-points, another state, with a net moment of 10.0 μB per formula unit, has a gap that is 0.11 eV narrower.", "Occupations of the d shells' natural orbitals, out of 1 for each spin, with U = 1.7 eV on Mn: Mn, majority 1.00 × 4, 0.99 and minority 0.08 × 2, 0.07, 0.03 × 2.", "The band gap is direct, at Γ."]}, "run_times": {"relaxation_and_ground_state": ["The learned potential PET-OMat, first guess at the structure, which DFT may not use (14 atoms): 10 s on 4 vCPUs (Intel Xeon).", "r²SCAN+U+rVV10 single point, 4 runs (14 atoms, spin-polarised): from 19 s (36 k-points, light settings) to 27 s (18 k-points) on 4 vCPUs (Intel Xeon), summing to 93 s.", "r²SCAN+U+rVV10 single point, 7 runs (spin-polarised, light settings): from 9 s (28 atoms, 9 k-points) to 32 s (28 atoms, 24 k-points) on 16 vCPUs (Intel Xeon), summing to 2.1 min.", "r²SCAN+U+rVV10 relaxation, 3 runs (14 atoms, spin-polarised): from 14 s (100 k-points, 2 steps) to 45 s (18 k-points, 8 steps) on 16 vCPUs (Intel Xeon), summing to 84 s.", "r²SCAN+U+rVV10 single point with band energies, 2 runs (14 atoms, 100 k-points, spin-polarised): 23 s (bands at 10 k-points) and 36 s (bands at 29 k-points) on 16 vCPUs (Intel Xeon).", "Together these used 79 vCPU-minutes."]}}